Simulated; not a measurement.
{"formula": "KNiAs", "space_group": "C2/m", "property": "orbital make-up of the electronic states", "method": {"name": "r²SCAN+rVV10, with Löwdin's projections of the states", "program": "our DFT code", "known_error": "In our tests on 61 crystals, our DFT code and VASP agreed within 0.05 eV on a centre and 1 point on a share nine times in ten, but another choice of orbitals often changes a share by 10 to 60% of itself, and typically moves a centre by 0.1 eV, or by 0.3 for an early metal's d and 0.7 for a metal's p."}, "notes": ["Our DFT code projects the states on free atoms' orbitals, made orthogonal by Löwdin's method, and our own script averages over energy, so counts and shares are approximate.", "A shell's centre is the mean energy of the middle 80% of its filled states, over all its element's atoms, and its marks are the means around their 10% and 90% points. Its count includes its share of the bonds, so a formally empty shell has one too.", "Energies are from the Fermi level, and states are counted down to −12 eV, or −17 for K 3p, As 4s and As 4p. A shell may have gaps between its marks, so its centre is a mean and needn't be a level. Weight in a distant band can pull a mark far out, and the centre too.", "Densities of states are of both spins, and are converged to about 5%, except beside narrow peaks and in dips. Those at the Fermi level are averaged over about 0.1 eV, so beside a steep edge they take in its tail.", "The empty d shell of K isn't projected on, though those of Ca, Sr and Ba are. So the other atoms' figures take in part of that weight, and can read up to about a fifth higher than they would beside one of those three.", "The rest of the states lies in shells that aren't named, such as most elements' outer s, or in no orbital, as between the atoms. Most metals' empty p shells aren't projected on, so their neighbours' counts and shares take in part of that weight."], "structure": {"cell": {"a": 12.395, "b": 4.061, "c": 6.09, "beta": 106.81}, "sites": [["K", "4i", 0.1022, 0, 0.3062], ["Ni", "4i", 0.2085, 0, 0.888], ["As", "4i", 0.3706, 0, 0.1846]], "relaxed_in": "r²SCAN+rVV10", "starting_structure": "a calculated one from the Alexandria database"}, "values": {"filled_shells": {"K 3p": {"electrons_per_atom": 6.0, "centre_eV": -14.63, "lower_mark_eV": -14.7, "upper_mark_eV": -14.5}, "Ni 3d": {"electrons_per_atom": 8.9, "centre_eV": -1.94, "lower_mark_eV": -3.7, "upper_mark_eV": -0.9}, "As 4s": {"electrons_per_atom": 1.7, "centre_eV": -11.12, "lower_mark_eV": -11.8, "upper_mark_eV": -7.8}, "As 4p": {"electrons_per_atom": 4.1, "centre_eV": -2.96, "lower_mark_eV": -4.8, "upper_mark_eV": -0.7}}, "states_at_the_fermi_level_per_eV_per_atom": 0.54, "mean_states_per_eV_per_atom_in_ranges_from_the_fermi_level": {"−1.5 to 0 eV": 0.98, "−0.3 to 0 eV": 0.51, "0 to 0.3 eV": 0.47, "0 to 1.5 eV": 0.37}, "shares_at_the_fermi_level_percent": {"Ni 3d": 46, "As 4p": 45, "As 4s": 1, "the rest": 8}, "states_at_the_fermi_level_per_eV_per_atom_of_its_element": {"Ni 3d": 0.75, "As 4s": 0.018, "As 4p": 0.74}}, "ground_state": {"method": "r²SCAN+rVV10", "program": "our DFT code", "energy_above_hull_meV_per_atom": 26, "magnetic_order": "none"}, "notes_on_the_results": {"notes": ["Within 1.5 eV of the Fermi level the density of states, per eV and atom and averaged over about 0.1 eV, is highest (2.66) at the lower end of that range. Within 1.5 eV of the Fermi level it is lowest (0.20) at the upper end of that range."]}, "run_times": {"this_property": ["Our DFT code, r²SCAN+rVV10 single point with density of states (6 atoms, 486 k-points, 3,179-point k-mesh for the density of states): 55 s on 16 vCPUs (Intel Xeon)."]}}